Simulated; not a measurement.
{"formula": "Ba2SrO3", "space_group": "Fddd", "property": "Seebeck coefficient against doping and temperature", "of": {"carriers": "holes"}, "method": {"name": "Boltzmann equation at a constant relaxation time, on r²SCAN's bands with spin–orbit coupling", "program": "The DFT code and BoltzTraP2 26.3.1", "known_error": "In our only tests with gaps over 1 eV in r²SCAN, on three oxides and TiCoSb, whose gaps reach 2.2 eV, it fell short of all 14 measured coefficients, typically by a third. Our checks add no k-points between the lines that a note describes, so a value can occasionally be off by several times what they show, above all where many bands cross near an edge, as in a supercell."}, "notes": ["Each mass is that of one parabolic band with as many holes and the same conductivity or Seebeck coefficient.", "While one sign of carrier conducts, the coefficient depends on how the relaxation time changes with energy, and not on its length. The second set of values has scattering in proportion to the density of states, which in doped crystals missed measurements by more, nearly always falling short, and sometimes had the wrong sign.", "Doping only moves the Fermi level in the static crystal's bands, which is crude at 10²¹ per cm³. Phonon drag and polarons are left out, and whether the crystal can be so doped or so heated isn't calculated.", "The remaining notes are on the crystal's structure and ground state.", "The gap in r²SCAN is typically 20 to 30% too narrow, by our tests."], "caution": "Some of these results are doubtful; see the notes after them.", "values": {"net_doping_per_cm3": [1e+18, 1e+19, 1e+20, 1e+21], "seebeck_coefficient_microvolt_per_K": {"300 K": [728, 530, 332, 134], "600 K": [778, 580, 381, 182], "900 K": [816, 618, 420, 222]}, "seebeck_coefficient_with_scattering_by_density_of_states_microvolt_per_K": {"300 K": [683, 486, 296, 131], "600 K": [754, 555, 357, 158], "900 K": [783, 585, 386, 186]}, "seebeck_coefficient_by_axis_microvolt_per_K": {"a": {"300 K": [717, 520, 328, 206], "600 K": [910, 711, 514, 323], "900 K": [939, 741, 542, 341]}, "b": {"300 K": [729, 531, 333, 132], "600 K": [768, 570, 371, 168], "900 K": [797, 599, 400, 200]}, "c": {"300 K": [714, 516, 325, 198], "600 K": [895, 697, 500, 310], "900 K": [936, 738, 539, 339]}}, "conductivity_over_relaxation_time_1e18_per_ohm_m_s": {"300 K": [0.023, 0.23, 2.2, 22], "600 K": [0.019, 0.19, 1.8, 17], "900 K": [0.014, 0.14, 1.4, 13]}, "conductivity_over_relaxation_time_by_axis_1e18_per_ohm_m_s": {"a": {"300 K": [0.0015, 0.015, 0.14, 1.2], "600 K": [0.0022, 0.022, 0.22, 2.5], "900 K": [0.0031, 0.031, 0.31, 3.3]}, "b": {"300 K": [0.065, 0.65, 6.5, 62], "600 K": [0.052, 0.52, 5.1, 47], "900 K": [0.037, 0.37, 3.6, 33]}, "c": {"300 K": [0.0015, 0.014, 0.14, 1.1], "600 K": [0.002, 0.02, 0.2, 2.2], "900 K": [0.0026, 0.026, 0.27, 2.8]}}, "fermi_level_below_the_valence_band_top_eV": {"300 K": [-0.15, -0.09, -0.03, 0.05], "600 K": [-0.36, -0.24, -0.12, 0.02], "900 K": [-0.59, -0.41, -0.23, -0.04]}, "conductivity_mass_in_electron_masses": {"300 K": [1.2, 1.2, 1.3, 1.3], "600 K": [1.5, 1.5, 1.5, 1.6], "900 K": [2.0, 2.0, 2.0, 2.2]}, "seebeck_mass_in_electron_masses": {"300 K": [6.2, 6.2, 6.1, 5.2], "600 K": [4.5, 4.5, 4.5, 4.1], "900 K": [4.1, 4.1, 4.0, 3.9]}, "highest_power_factor_over_relaxation_time_1e10_W_per_m_K2_s": {"300 K": 42, "600 K": 57, "900 K": 64}, "doping_at_that_power_factor_per_cm3": {"300 K": 6e+20, "600 K": 9e+20, "900 K": 1e+21}, "seebeck_coefficient_at_that_power_factor_microvolt_per_K": {"300 K": 178, "600 K": 188, "900 K": 222}, "gap_of_these_bands_eV": 2.67}, "structure": {"origin_choice": 2, "cell": {"a": 7.67, "b": 10.831, "c": 22.971}, "sites": [["Ba", "16g", 0.125, 0.125, 0.0405], ["Ba", "16g", 0.125, 0.125, 0.3771], ["Sr", "16g", 0.125, 0.125, 0.5422], ["O", "16e", 0.3887, 0.125, 0.125], ["O", "32h", 0.1187, 0.3687, 0.7116]], "relaxed_in": "r²SCAN", "starting_structure": "a calculated one from the Alexandria database"}, "ground_state": {"method": "r²SCAN", "program": "dft", "energy_above_hull_meV_per_atom": 19, "magnetic_order": "none"}, "notes_on_the_results": {"notes": ["The bands have a gap of 2.67 eV, against a gap of 2.70 eV without spin–orbit coupling.", "Within 0.3 eV of their top, the valence bands have maxima at Γ (one valley), at the zone-boundary point k = (0, 1, 0) (one valley, shared by 2 bands, 0.02 eV lower), at the zone-boundary point k = (0, 1, 0) (one valley, shared by 2 bands, 0.11 eV lower), at Γ (one valley, 0.13 eV lower) and further off at other points. Here k is in the reciprocal axes of the conventional cell. Valleys with a barrier of under 15 meV between them count as one. Where two bands cross, the interpolation can make the crossing look like a valley.", "The sums count the calculated bands' states within 1.2 eV of the band edges, with BoltzTraP2's limit on the Fermi function's argument (fd._FD_XMAX) set to 60. For the second set, our script finds the mean squared velocity at each energy in bins of 0.005 meV, on up to eight randomly shifted k-meshes.", "BoltzTraP2 interpolated the bands from 1,022 k-points that symmetry leaves distinct, and misses further points near the edges by about 1 meV. The crystal's lattice planes lie up to 11.5 Å apart, so each k-point near a band edge was put on a line of 16 across the zone, at right angles to those planes. As a check, the sums were repeated with lines of half as many, and with a Fourier series that is smoother from one line to the next, each time with other random shifts. That changes the given tables of Seebeck coefficients and conductivities by 2% or less, with a coefficient's size taken as at least 86 μV/K and at most 500.", "The values without an axis are for grains of all orientations side by side. It can conduct under 5% as well along a and along c as it does at best, so the coefficient there is of little use.", "The highest power factor is sought among the dopings of 10¹⁷ to 10²¹ per cm³ that give the coefficient the carriers' own sign, and leave the Fermi level within 0.5 eV of the gap. At 900 K it is still rising at one of those limits."]}, "run_times": {"this_property": ["r²SCAN+SOC single point with band energies, 4 runs (24 atoms, 25 k-points): from 48 s (bands at 26 k-points) to 3.3 min (bands at 123 k-points) on 16 vCPUs (Intel Xeon), summing to 8.7 min.", "r²SCAN+SOC single point with band energies, 4 runs (24 atoms, 25 k-points): from 4.3 min (bands at 165 k-points) to 7.3 min (bands at 164 k-points) on 16 vCPUs (Intel Xeon), summing to 23 min.", "BoltzTraP2, band interpolation and Boltzmann transport, 3 runs (24 atoms, 34 bands): from 32 s to 35 s (both of those: 1,022 irreducible k-points) on 4 vCPUs (AMD EPYC), summing to 1.7 min.", "BoltzTraP2, band interpolation and search for valleys (24 atoms, 34 bands, 371 irreducible k-points): 3 s on 4 vCPUs (Intel Xeon).", "Together these used 8.5 vCPU-hours."]}}